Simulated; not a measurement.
{"material": "Cr₃Si on InAlP₂(001)", "family": "semiconductors under one contact", "design": {"semiconductor": "InAlP2", "face": "(001)", "contact": "Cr3Si"}, "name": "Cr₃Si on InAlP₂(001)", "semiconductor": "InAlP2", "semiconductor_face": "(001)", "contact": "Cr3Si", "contact_structure": "A15", "contact_space_group": "Pm-3n", "spin": "none, so any magnetic order is left out", "terminating_element": null, "segregated_element": null, "method": "Periodic cells of alternating semiconductor and contact, each with two interfaces and its own orientation of the contact, which takes the strain. The learned potential PET-MAD chose each cell's endings and arrangement. Our DFT code then relaxed all but the semiconductor's middle in r²SCAN (PAW, 480 eV). A barrier joins r²SCAN's Fermi level to the bulk's HSE06 band edges through the electrostatic potential in that middle, with spin–orbit coupling in the valence edge. It and the interface energy are means of the cell's two interfaces. The interface energy is against the bulk semiconductor and the strained contact, whose strain energy is the learned potential's, at the chemical potentials given, which are in the middle of any range that is left free, and against the pure element for any added atoms. That with no reservoir has each cell at the potentials that favour it least, of those that the two crystals allow with the difference between the two mixed elements held as given. A relaxation has settled once its forces are under 0.12 eV/Å and the next step promises under 0.03 eV, or once they are under 0.35 eV/Å and two steps have gained under 0.03 eV.", "check_against_measurements": {"summary": "The calculated electron barriers were compared with 84 published values, for cleanly laid metals and a few silicides on 16 semiconductors, and their difference between two semiconductors under one contact was 0.42 eV off (root mean square), or 0.38 eV without two partly finished cases. Diamond, SiC, GaN and ZnO were then set aside, as their barriers had been 0.6 to 1.2 eV off in separate checks of changing the contact, and on the other eleven it was 0.30 eV off, against 0.58 eV for predicting none, with barriers that were 0.16 eV too low on average, and nearly 0.4 eV on ZnS, ZnTe and CdTe. The difference between two contacts on one III–V crystal was worse than predicting none, and so was that between two nitrides or other such compounds on Si or Ge. On Ge, counting a later comparison, six of the seven contacts that were calculated under 0.35 eV measure 0.49 to 0.60. The ordered alloys, InAs, GaSb, AlSb, AlP, BP, BAs, BeTe, CdSe, the polar faces of CdS, compound contacts on any of these but Si and Ge, hole barriers, interface energies and the effect of changing the face are unchecked.", "properties": {"electron barrier": {"bar": "missed, with an error in a change of 0.42 eV, against a bar of 0.40 and 1.50 for predicting no change, once two partly finished cases are counted", "least_change_taken_as_resolved": "0.45 eV"}}, "failed": {"a barrier's change between two contacts on one III–V crystal": "an error in a change of 0.22 eV, against a bar of 0.40 and 0.17 for predicting no change", "a barrier's change between two nitrides or other such compounds on Si or Ge": "an error in a change of 0.36 eV, against a bar of 0.40 and 0.26 for predicting no change"}}, "notes": ["with one cell, the barrier is that of the arrangement found, and another search could give a different one", "every interface is clean and at 0 K; the search lets the outer 3 to 4 Å of each crystal mix, which for a reactive metal can take up most or all of the contact, as that may be only 11 Å thick", "the search is short and can miss the lowest arrangement, and the barriers have no image lowering or band bending", "the k-mesh is shifted to leave out the zone's centre, so states at a band's very edge aren't sampled; a negative barrier means that the Fermi level lies in the band, and its size is rough", "VASP supplied the band edges' small steps from the k-mesh to the true extrema, and the spin–orbit shift", "the two mixed elements' chemical potentials differ as the energies of formation of InP and AlP do, or as nearly as the contact allows", "InAlP₂ is an ordered crystal, which stands for the alloy with equal parts"], "caution": "Some of these results are doubtful; see the notes after them.", "electron_barrier_eV": 1.06, "hole_barrier_eV": 1.17, "hse06_band_gap_eV": 2.23, "interface_energy_J_per_m2": 1.66, "interface_energy_with_no_reservoir_J_per_m2": 1.99, "values_are": "means over the cells", "cells_without_a_result": 0, "barrier_standard_error_eV": 0.24, "barrier_standard_error_is": "from the difference between a cell's two interfaces", "chemical_potentials_against_the_elements_eV": {"In": -0.36, "Al": -1.1, "P": -0.36, "Cr": -0.23, "Si": -0.7}, "cells": [{"contact_face": "(100)", "contact_strains_percent": [0.1, 0.1], "area_angstrom2": 80.5, "formula": "Al20Cr62In20P46Si19", "electron_barrier_eV": 1.06, "hole_barrier_eV": 1.17, "interface_energy_J_per_m2": 1.66, "rough_electron_barriers_at_the_semiconductors_upper_and_lower_faces_from_the_field_in_its_middle_eV": [0.82, 1.29], "k_mesh": [4, 4, 1], "largest_force_eV_per_angstrom": 0.031, "relaxation_settled": true, "thickest_mixed_layer_angstrom": 1.2, "contact_atoms": 81, "contact_atoms_over_3.6_angstrom_from_the_semiconductors": 46, "structure_from_the_learned_potential": {"lattice_angstrom": [[4.012, 8.024, 0.0], [-8.024, 4.012, 0.0], [4.113, 1.228, 35.442]], "species": ["Cr", "Cr", "Cr", "Cr", "Cr", "Cr", "Cr", "Cr", "Si", "Cr", "Cr", "Cr", "P", "Cr", "Si", "Si", "Cr", "Cr", "Cr", "Cr", "P", "P", "P", "P", "P", "In", "In", "In", "In", "In", "P", "P", "P", "P", "P", "Al", "Al", "Al", "Al", "Al", "P", "P", "P", "P", "P", "In", "In", "In", "In", "In", "P", "P", "P", "P", "P", "Al", "Al", "Al", "Al", "Al", "P", "P", "P", "P", "P", "In", "In", "In", "In", "In", "P", "P", "P", "P", "P", "Al", "Al", "Al", "Al", "Al", "P", "P", "P", "P", "P", "In", "In", "In", "In", "In", "P", "P", "P", "P", "P", "Al", "Al", "Al", "Al", "Al", "P", "P", "P", "P", "P", "Cr", "Cr", "Si", "Si", "Cr", "Cr", "Cr", "Cr", "Cr", "Cr", "Si", "Si", "Cr", "Cr", "Cr", "Cr", "Cr", "Cr", "Si", "Si", "Si", "Si", "Cr", "Cr", "Cr", "Cr", "Cr", "Cr", "Cr", "Cr", "Cr", "Cr", "Cr", "Cr", "Si", "Si", "Si", "Si", "Cr", "Cr", "Cr", "Cr", "Cr", "Cr", "Cr", "Cr", "Cr", "Cr", "Cr", "Cr", "Si", "Si", "Si", "Si", "Cr", "Cr", "Cr", "Cr", "Cr", "Cr", "Cr", "Cr"], "cartesian_positions_angstrom": [[-3.114, 2.752, -14.762], [-5.133, 8.809, -14.759], [-7.117, 4.776, -14.731], [-1.097, 6.775, -14.739], [2.824, 7.324, -13.82], [0.958, 8.24, -13.797], [-5.05, 6.201, -13.772], [-3.219, 5.252, -13.748], [-3.153, 7.717, -13.765], [-1.001, 4.253, -13.74], [0.83, 3.336, -13.728], [-3.07, 10.271, -13.672], [-5.117, 3.736, -13.652], [-1.171, 9.315, -13.635], [-1.112, 1.775, -13.618], [0.91, 5.796, -13.597], [-7.044, 4.798, -12.608], [-3.109, 2.73, -12.536], [-1.193, 6.878, -12.465], [-5.006, 8.865, -12.447], [-6.038, 6.868, -11.78], [-4.309, 11.08, -11.787], [-2.112, 4.706, -11.78], [0.15, 8.678, -11.744], [-2.691, 8.703, -11.71], [-2.085, 2.187, -10.034], [2.095, 5.592, -9.986], [-1.969, 6.403, -9.796], [-2.055, 10.417, -9.756], [-6.025, 5.301, -9.728], [-0.074, 1.996, -8.372], [0.099, 6.032, -8.344], [-4.005, 6.049, -8.301], [-3.982, 2.035, -8.267], [-4.072, 10.016, -8.21], [-0.001, 4.006, -7.044], [0.045, 8.04, -7.011], [3.946, 8.039, -6.994], [-3.969, 4.029, -6.978], [-4.017, 8.033, -6.957], [-6.028, 4.03, -5.722], [1.985, 4.001, -5.696], [1.993, 8.029, -5.659], [-1.974, 4.015, -5.69], [-1.977, 8.008, -5.708], [-2.006, 10.03, -4.14], [-6.018, 6.018, -4.14], [2.006, 6.018, -4.14], [-2.006, 2.006, -4.14], [-2.006, 6.018, -4.14], [0.0, 10.03, -2.588], [-4.012, 6.018, -2.588], [-4.012, 10.03, -2.588], [0.0, 2.006, -2.588], [0.0, 6.018, -2.588], [-4.012, 4.012, -1.294], [-4.012, 8.024, -1.294], [0.0, 0.0, -1.294], [0.0, 4.012, -1.294], [0.0, 8.024, -1.294], [-6.018, 4.012, 0.0], [2.006, 4.012, 0.0], [2.006, 8.024, 0.0], [-2.006, 4.012, 0.0], [-2.006, 8.024, 0.0], [-2.006, 10.03, 1.552], [-6.018, 6.018, 1.552], [2.006, 6.018, 1.552], [-2.006, 2.006, 1.552], [-2.006, 6.018, 1.552], [0.0, 10.03, 3.104], [-4.012, 6.018, 3.104], [-4.012, 10.03, 3.104], [0.0, 2.006, 3.104], [0.0, 6.018, 3.104], [-4.012, 4.012, 4.398], [-4.012, 8.024, 4.398], [0.0, 0.0, 4.398], [0.0, 4.012, 4.398], [0.0, 8.024, 4.398], [-5.986, 3.901, 5.731], [2.014, 3.941, 5.661], [1.998, 8.084, 5.662], [-2.037, 4.11, 5.731], [-2.005, 8.016, 5.713], [2.003, 6.013, 7.068], [-5.908, 5.931, 7.214], [-2.118, 2.082, 7.215], [-2.115, 6.101, 7.379], [-1.9, 9.933, 7.378], [-0.001, 1.992, 8.569], [0.074, 6.127, 8.67], [-4.089, 9.894, 8.668], [-4.091, 6.086, 9.052], [0.077, 9.931, 9.053], [0.122, 4.031, 9.69], [3.886, 7.976, 9.688], [-4.015, 3.999, 10.281], [-4.346, 8.242, 10.427], [0.335, 7.78, 10.427], [-2.005, 8.007, 10.852], [-1.739, 3.996, 11.023], [-6.29, 4.002, 11.021], [1.41, 4.506, 11.577], [2.599, 7.495, 11.575], [-2.971, 6.029, 11.722], [-1.042, 9.99, 11.718], [0.968, 9.054, 12.825], [-4.983, 6.968, 12.825], [-4.945, 9.507, 12.819], [0.934, 6.509, 12.822], [-3.043, 3.478, 12.859], [-4.979, 4.519, 12.859], [-0.938, 7.482, 12.849], [-3.072, 8.536, 12.85], [-0.997, 5.048, 12.905], [-3.016, 10.97, 12.901], [-1.006, 2.514, 12.932], [-7.017, 5.48, 12.93], [0.993, 3.945, 13.772], [3.016, 8.062, 13.77], [-1.011, 10.024, 13.874], [-3.003, 5.992, 13.869], [-2.007, 8.006, 15.037], [2.006, 6.002, 14.992], [-4.012, 3.997, 15.068], [-0.002, 1.989, 15.091], [-0.493, 6.01, 15.098], [-4.516, 8.003, 15.057], [-2.511, 1.986, 15.053], [-6.526, 3.996, 15.059], [0.503, 8.012, 15.058], [-3.519, 10.002, 15.092], [-1.499, 3.996, 15.066], [-5.514, 6.006, 15.051], [-3.004, 6.003, 16.212], [1.005, 4.004, 16.154], [-1.008, 10.006, 16.2], [2.999, 7.996, 16.152], [-0.998, 4.986, 17.301], [-5.022, 7.011, 17.275], [1.011, 9.011, 17.274], [-3.018, 11.023, 17.279], [-3.009, 8.51, 17.283], [1.008, 6.497, 17.276], [-5.019, 4.498, 17.29], [-1.007, 2.492, 17.299], [-1.004, 7.504, 17.286], [-5.024, 9.515, 17.275], [-3.008, 3.491, 17.296], [-7.022, 5.501, 17.293], [-3.012, 6.003, 18.371], [1.005, 3.99, 18.39], [-1.004, 10.014, 18.397], [3.006, 8.005, 18.399], [-2.015, 8.014, 19.527], [2.008, 5.998, 19.53], [-3.999, 3.995, 19.523], [-0.021, 1.992, 19.537], [-0.514, 5.982, 19.524], [-4.523, 7.987, 19.518], [-2.518, 1.978, 19.517], [-6.536, 3.973, 19.497], [0.5, 8.0, 19.47], [-3.501, 10.04, 19.515], [-1.502, 4.003, 19.56], [-5.507, 6.029, 19.5]]}, "structure_relaxed_in_r2scan": {"lattice_angstrom": [[4.012, 8.024, 0.0], [-8.024, 4.012, 0.0], [4.152, 1.272, 35.4]], "species": ["Cr", "Cr", "Cr", "Cr", "Cr", "Cr", "Cr", "Cr", "Si", "Cr", "Cr", "Cr", "P", "Cr", "Si", "Si", "Cr", "Cr", "Cr", "Cr", "P", "P", "P", "P", "P", "In", "In", "In", "In", "In", "P", "P", "P", "P", "P", "Al", "Al", "Al", "Al", "Al", "P", "P", "P", "P", "P", "In", "In", "In", "In", "In", "P", "P", "P", "P", "P", "Al", "Al", "Al", "Al", "Al", "P", "P", "P", "P", "P", "In", "In", "In", "In", "In", "P", "P", "P", "P", "P", "Al", "Al", "Al", "Al", "Al", "P", "P", "P", "P", "P", "In", "In", "In", "In", "In", "P", "P", "P", "P", "P", "Al", "Al", "Al", "Al", "Al", "P", "P", "P", "P", "P", "Cr", "Cr", "Si", "Si", "Cr", "Cr", "Cr", "Cr", "Cr", "Cr", "Si", "Si", "Cr", "Cr", "Cr", "Cr", "Cr", "Cr", "Si", "Si", "Si", "Si", "Cr", "Cr", "Cr", "Cr", "Cr", "Cr", "Cr", "Cr", "Cr", "Cr", "Cr", "Cr", "Si", "Si", "Si", "Si", "Cr", "Cr", "Cr", "Cr", "Cr", "Cr", "Cr", "Cr", "Cr", "Cr", "Cr", "Cr", "Si", "Si", "Si", "Si", "Cr", "Cr", "Cr", "Cr", "Cr", "Cr", "Cr", "Cr"], "cartesian_positions_angstrom": [[-3.146, 2.719, -14.706], [-5.167, 8.762, -14.689], [-7.144, 4.744, -14.686], [-1.132, 6.732, -14.697], [2.789, 7.297, -13.781], [0.919, 8.212, -13.748], [-5.056, 6.174, -13.7], [-3.261, 5.246, -13.68], [-3.167, 7.708, -13.695], [-1.03, 4.208, -13.691], [0.789, 3.3, -13.683], [-3.115, 10.259, -13.593], [-5.152, 3.685, -13.575], [-1.19, 9.276, -13.583], [-1.139, 1.734, -13.554], [0.874, 5.764, -13.53], [-7.039, 4.75, -12.503], [-3.152, 2.704, -12.462], [-1.25, 6.813, -12.42], [-5.026, 8.805, -12.42], [-6.092, 6.851, -11.73], [-4.441, 11.094, -11.72], [-2.135, 4.667, -11.728], [0.151, 8.633, -11.672], [-2.673, 8.76, -11.641], [-2.052, 2.13, -10.013], [2.095, 5.594, -9.954], [-1.988, 6.349, -9.769], [-2.006, 10.462, -9.725], [-6.029, 5.316, -9.687], [-0.077, 1.99, -8.345], [0.092, 6.029, -8.348], [-4.01, 6.038, -8.281], [-3.956, 2.024, -8.254], [-4.047, 10.012, -8.22], [0.0, 4.006, -7.036], [0.038, 8.03, -7.001], [3.941, 8.025, -6.987], [-3.964, 4.013, -6.962], [-4.013, 8.034, -6.952], [-6.03, 4.027, -5.718], [1.986, 4.007, -5.693], [1.988, 8.026, -5.654], [-1.968, 4.018, -5.68], [-1.982, 8.01, -5.698], [-2.006, 10.03, -4.14], [-6.018, 6.018, -4.14], [2.006, 6.018, -4.14], [-2.006, 2.006, -4.14], [-2.006, 6.018, -4.14], [0.0, 10.03, -2.588], [-4.012, 6.018, -2.588], [-4.012, 10.03, -2.588], [0.0, 2.006, -2.588], [0.0, 6.018, -2.588], [-4.012, 4.012, -1.294], [-4.012, 8.024, -1.294], [0.0, 0.0, -1.294], [0.0, 4.012, -1.294], [0.0, 8.024, -1.294], [-6.018, 4.012, 0.0], [2.006, 4.012, 0.0], [2.006, 8.024, 0.0], [-2.006, 4.012, 0.0], [-2.006, 8.024, 0.0], [-2.006, 10.03, 1.552], [-6.018, 6.018, 1.552], [2.006, 6.018, 1.552], [-2.006, 2.006, 1.552], [-2.006, 6.018, 1.552], [0.0, 10.03, 3.104], [-4.012, 6.018, 3.104], [-4.012, 10.03, 3.104], [0.0, 2.006, 3.104], [0.0, 6.018, 3.104], [-4.012, 4.012, 4.398], [-4.012, 8.024, 4.398], [0.0, 0.0, 4.398], [0.0, 4.012, 4.398], [0.0, 8.024, 4.398], [-5.988, 3.922, 5.728], [2.014, 3.951, 5.664], [1.998, 8.083, 5.665], [-2.035, 4.099, 5.729], [-2.006, 8.023, 5.712], [2.006, 6.017, 7.083], [-5.906, 5.947, 7.221], [-2.117, 2.074, 7.223], [-2.087, 6.096, 7.367], [-1.925, 9.95, 7.367], [0.001, 2.003, 8.576], [0.08, 6.123, 8.695], [-4.091, 9.922, 8.695], [-4.067, 6.111, 9.037], [0.055, 9.932, 9.037], [0.126, 4.03, 9.715], [3.886, 8.001, 9.716], [-4.011, 4.008, 10.225], [-4.316, 8.233, 10.418], [0.308, 7.807, 10.421], [-2.006, 8.013, 10.872], [-1.778, 3.946, 10.999], [-6.244, 4.059, 10.998], [1.504, 4.371, 11.574], [2.508, 7.648, 11.574], [-2.998, 6.028, 11.729], [-1.012, 9.999, 11.724], [0.974, 9.039, 12.863], [-4.985, 6.991, 12.864], [-4.916, 9.567, 12.811], [0.906, 6.462, 12.814], [-3.071, 3.451, 12.866], [-4.946, 4.555, 12.858], [-0.925, 7.46, 12.853], [-3.085, 8.57, 12.85], [-1.04, 5.022, 12.884], [-2.969, 11.007, 12.885], [-0.98, 2.48, 12.884], [-7.044, 5.527, 12.88], [0.984, 4.017, 13.829], [3.025, 7.996, 13.834], [-1.016, 10.013, 13.907], [-2.992, 6.015, 13.909], [-2.006, 8.014, 15.052], [2.009, 6.004, 15.027], [-4.013, 4.002, 15.083], [0.003, 1.995, 15.055], [-0.5, 6.011, 15.104], [-4.5, 8.015, 15.072], [-2.51, 2.012, 15.07], [-6.499, 4.006, 15.075], [0.492, 8.007, 15.075], [-3.509, 10.015, 15.1], [-1.522, 3.999, 15.079], [-5.509, 5.994, 15.066], [-2.998, 6.005, 16.21], [0.996, 4.005, 16.129], [-1.004, 10.018, 16.204], [3.013, 8.012, 16.126], [-0.992, 4.989, 17.318], [-5.024, 7.022, 17.28], [1.016, 9.012, 17.283], [-3.02, 11.033, 17.292], [-2.998, 8.516, 17.297], [1.016, 6.502, 17.295], [-5.013, 4.504, 17.306], [-1.003, 2.493, 17.294], [-1.007, 7.506, 17.297], [-5.024, 9.524, 17.304], [-3.002, 3.501, 17.308], [-7.019, 5.511, 17.293], [-3.012, 6.008, 18.4], [1.006, 4.0, 18.406], [-0.995, 10.018, 18.412], [2.999, 8.016, 18.419], [-2.005, 8.018, 19.554], [2.009, 6.003, 19.563], [-3.997, 3.995, 19.546], [-0.007, 1.999, 19.548], [-0.508, 5.991, 19.528], [-4.513, 7.994, 19.517], [-2.508, 1.99, 19.529], [-6.528, 3.979, 19.506], [0.496, 8.006, 19.479], [-3.495, 10.043, 19.512], [-1.502, 4.001, 19.576], [-5.502, 6.033, 19.507]]}}], "notes_on_the_results": {"notes": ["in cell 1 the two interfaces together are rich in the semiconductor's anions, as the search could choose among a face's endings and add atoms; a real contact with fewer to draw on could have another barrier", "the search could add or remove atoms at the chemical potentials given, as if from a reservoir, and the interface energy includes what that gained; had the two crystals been their only source, with pure elements left over or the alloy's proportions shifted, the same cells would give 1.99 J/m², or less if those elements reacted in turn", "along (001) this ordered alloy is a stack of pure planes, and the search tried only three of each face's four endings, so which parent compound's layer meets the contact, and a surplus of up to a plane, may come from that limit or from only a slight preference"]}, "run_times": ["structure search with the learned potential PET-MAD (167 atoms): 2,055 s on 16 vCPUs (AMD EPYC).", "r²SCAN relaxation in our DFT code (167 atoms): 381 s on 16 vCPUs (AMD EPYC).", "r²SCAN single point in our DFT code (167 atoms): 997 s on 16 vCPUs (AMD EPYC)."]}